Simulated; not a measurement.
{"material": "amorphous SiO₂/largely crystalline HfO₂ with an oxide layer of 75% Ba and 25% Tb", "family": "dipole layers between amorphous silica and largely crystalline hafnia", "design": {"dopant": "Tb", "codopant": "Ba", "share": 75}, "added_cations_1e14_per_cm2": {"Ba": 5.44, "Tb": 1.81}, "method": "Learned potentials made this structure. NEP89 quenched the two films, and PET-MAD relaxed them, and then, with every mass set to 25 u, melted the middle of the stack at 5000 K, held it at 3200 K for 4.5 ps, cooled it to 1400 K in 9 ps and then to 100 K, and relaxed it. r²SCAN in our DFT code at 500 eV (PAW, Γ point, dipole correction) then relaxed it for up to 12 steps, towards 0.12 eV/Å. Atoms tagged 0 stayed where the potentials put them, and those tagged 2 moved as one body. The undoped stacks' and crystalline oxides' values were calculated beforehand in our DFT code, with the same PAW files. A threshold shift is the vacuum step of a blank, which is the same stack with a layer of HfO₂, less this stack's. The learned potential is poor for open 4f shells, so it melted Y in place of Tb, and only the DFT relaxation tells the two apart. There Tb is trivalent, with its 4f electrons held in the core, so their levels are left out of the gap.", "check_against_measurements": "This method missed its check: for six elements, differences between mean shifts were 0.32 V off, where 0.25 was allowed and predicting no change gives 0.44. That supports a large change's direction, and not its size. The other quantities are unchecked. No measured shift was compared for Ba. No measured shift was compared for Tb.", "limits": "There is no silicon channel, gate metal or fixed charge, and the layer was put at the interface by hand. The potentials have no explicit long-range electrostatics. PET-MAD's energies favour large dipoles more than r²SCAN's do, so it probably exaggerates differences between layers. The slab's free faces can set its gap. The melt's height is fixed by an assumed volume for each oxide, which the added thickness mostly repeats.", "note": "This is one small glass. Its step scatters from glass to glass by 0.6 to 1.2 V, depending on the layer, so only the mean of many is a prediction. A state's shares are as our DFT code divides it among the atoms, and another division would give other shares.", "caution": "Some of these results are doubtful; see the notes after them.", "zero_of_the_shifts": "The blank only adds HfO₂ to HfO₂, which should shift nothing, yet its vacuum step lies 0.26 ± 0.05 V from that of the stack with no layer, for an unknown cause. So the zero of these shifts is unsure by about that much, and those from the blank were mostly more negative than the measured ones.", "threshold_shift_of_all_cells_V": {"mean": -1.059, "standard_error": 0.084, "cells": 127, "mean_from_the_stack_with_no_layer": -0.798}, "r2SCAN": {"vacuum_step_hafnia_less_silica_eV": 1.908, "slab_gap_eV": 2.391, "highest_filled_state_shares": {"O": 0.96, "Si": 0.0, "Hf": 0.04, "Ba": 0.0, "Tb": 0.0}, "lowest_empty_state_shares": {"O": 0.7, "Si": 0.27, "Hf": 0.0, "Ba": 0.03, "Tb": 0.0}, "threshold_shift_V": -3.737, "largest_force_left_eV_per_angstrom": 0.053, "dopants": {"Ba": {"effective_coordination_number": 4.65, "oxygen_bond_angstrom": 2.653, "share_of_its_oxygens_on_Si": 0.52, "share_of_its_oxygens_on_Hf": 0.59}, "Tb": {"effective_coordination_number": 6.23, "oxygen_bond_angstrom": 2.284, "share_of_its_oxygens_on_Si": 0.38, "share_of_its_oxygens_on_Hf": 0.69}}, "Si_O_Si_bridges": 43, "oxygens_on_one_Si": 10, "O_O_bonds": 0}, "structure_from_the_learned_potentials": {"cell_angstrom": [10.5, 10.5, 30.0], "elements": "O O Si O O Si O O O O Si Si O Si O O Si Si Si O Si O O O Si Si O O O O Si Si O O O O Si O O O O O Si O Si Si O Si O O O O Si O O O O O O O O Si O Si Si Si O O Si O O O O O Hf O O O O O O Hf Hf Hf Hf O Hf Hf O O O O O O O Hf O Hf O O O O O O Hf O Hf Hf O O Hf O Hf O O O O O Hf Hf Hf O O Hf O O O Hf O O O Hf Hf O O Hf O O O O Hf Hf O O O Ba O Ba O O Ba Tb O Ba O Tb O O Ba Ba O", "tags": "10011100110111100111001010010100011010000001010000110001011001111111010121122121211112211111222221211221122211222122111111112222111221221211222211111111111111111", "positions_angstrom": [[8.497, 2.984, 12.2], [4.109, 6.675, 7.566], [1.584, 4.051, 8.09], [9.695, 10.263, 11.707], [7.06, 7.201, 13.89], [9.774, 3.594, 11.272], [2.352, 7.379, 5.813], [8.678, 5.124, 7.707], [3.59, 2.16, 10.201], [9.023, 3.9, 9.832], [1.629, 8.667, 6.534], [7.123, 7.392, 12.34], [0.279, 8.298, 13.114], [1.065, 9.432, 9.359], [6.595, 0.99, 11.899], [1.655, 8.47, 8.16], [7.398, 9.168, 8.623], [0.567, 5.483, 16.218], [9.759, 0.859, 10.486], [0.124, 2.142, 11.006], [3.836, 0.393, 6.392], [2.869, 3.189, 7.622], [3.334, 4.64, 14.762], [0.127, 3.354, 7.926], [1.879, 8.668, 13.495], [7.943, 5.652, 6.343], [7.91, 9.407, 5.523], [0.52, 8.383, 10.489], [6.96, 10.434, 7.703], [2.666, 7.248, 13.174], [5.672, 6.67, 7.986], [6.789, 10.482, 6.082], [5.194, 10.15, 5.841], [2.397, 10.238, 9.828], [6.089, 8.727, 11.992], [5.534, 3.272, 6.748], [9.976, 8.632, 11.771], [0.074, 8.82, 6.046], [6.182, 8.06, 8.682], [6.534, 6.389, 6.655], [7.602, 4.289, 5.47], [2.514, 9.981, 6.14], [3.943, 3.288, 6.392], [4.894, 10.319, 10.309], [9.007, 8.393, 6.249], [6.289, 10.09, 11.122], [3.984, 0.674, 7.997], [2.973, 6.073, 6.56], [8.116, 2.613, 7.373], [3.692, 1.853, 5.638], [10.41, 0.075, 9.19], [1.916, 4.213, 9.69], [9.042, 3.619, 8.221], [3.614, 4.779, 5.738], [7.008, 1.477, 5.437], [4.203, 4.788, 10.811], [8.846, 6.849, 5.696], [0.037, 4.747, 11.969], [6.413, 6.144, 11.447], [8.65, 8.45, 7.847], [5.913, 5.393, 8.954], [3.701, 0.69, 9.575], [8.302, 1.484, 10.098], [7.406, 2.275, 11.24], [3.005, 3.604, 10.763], [5.805, 4.929, 10.517], [8.602, 7.769, 11.71], [6.394, 3.423, 10.706], [7.038, 2.917, 6.207], [7.509, 9.654, 10.131], [1.665, 5.462, 7.312], [2.472, 3.443, 12.239], [0.388, 5.79, 24.556], [6.17, 4.12, 18.88], [2.442, 3.902, 20.49], [8.029, 7.531, 22.547], [5.308, 0.536, 22.743], [4.094, 0.492, 18.848], [8.073, 2.279, 24.502], [3.915, 9.241, 20.938], [0.383, 2.29, 24.561], [10.387, 9.224, 19.186], [2.836, 0.509, 20.458], [5.103, 5.817, 19.057], [1.974, 8.373, 16.862], [0.381, 9.292, 24.563], [6.781, 4.03, 24.129], [2.561, 7.509, 20.412], [6.553, 5.965, 20.6], [1.38, 4.67, 17.395], [6.282, 9.862, 17.123], [3.845, 5.764, 20.851], [8.029, 4.028, 22.544], [8.073, 9.276, 24.508], [5.308, 4.035, 22.739], [1.531, 7.541, 24.134], [0.058, 0.538, 22.745], [8.062, 0.536, 20.421], [2.778, 7.547, 22.547], [6.72, 1.824, 19.809], [6.384, 7.365, 18.454], [8.028, 0.527, 22.549], [5.308, 7.539, 22.741], [9.129, 2.184, 20.98], [3.287, 3.897, 16.608], [0.056, 7.54, 22.747], [4.193, 2.286, 23.028], [6.779, 7.531, 24.132], [4.848, 2.596, 16.938], [4.504, 5.531, 17.111], [1.529, 0.54, 24.137], [8.078, 5.775, 24.502], [9.444, 2.285, 23.031], [4.021, 2.306, 20.901], [5.632, 2.284, 24.556], [2.824, 9.292, 24.507], [0.795, 9.848, 17.455], [9.401, 4.134, 18.81], [5.06, 2.446, 18.917], [7.672, 7.557, 20.399], [10.255, 5.862, 19.026], [6.684, 9.384, 20.127], [1.202, 7.542, 18.68], [5.249, 9.154, 18.608], [2.779, 4.038, 22.543], [2.829, 5.79, 24.497], [2.826, 2.294, 24.505], [9.446, 5.784, 23.03], [9.187, 5.954, 20.82], [2.29, 2.188, 15.967], [9.173, 0.263, 18.784], [9.442, 9.287, 23.034], [6.778, 0.53, 24.134], [9.078, 7.667, 18.887], [5.635, 5.784, 24.553], [4.196, 5.787, 23.025], [3.542, 3.914, 18.86], [0.058, 4.035, 22.745], [1.353, 5.591, 20.312], [9.21, 9.248, 20.959], [1.534, 4.038, 24.132], [4.192, 9.288, 23.032], [5.631, 9.284, 24.56], [2.779, 0.544, 22.55], [1.59, 2.124, 20.007], [1.39, 1.537, 13.767], [1.877, 9.306, 14.964], [3.588, 7.89, 10.919], [2.504, 9.762, 12.501], [3.847, 7.559, 18.968], [4.689, 6.763, 15.098], [7.846, 3.972, 20.299], [9.8, 6.165, 16.93], [0.17, 2.162, 17.77], [0.304, 4.516, 14.956], [1.673, 5.211, 13.479], [3.854, 8.835, 16.804], [1.554, 6.72, 15.705], [8.02, 8.072, 16.497], [4.45, 0.522, 15.707], [1.469, 9.466, 20.389]]}, "structure_after_r2SCAN": {"cell_angstrom": [10.5, 10.5, 30.0], "elements": "O O Si O O Si O O O O Si Si O Si O O Si Si Si O Si O O O Si Si O O O O Si Si O O O O Si O O O O O Si O Si Si O Si O O O O Si O O O O O O O O Si O Si Si Si O O Si O O O O O Hf O O O O O O Hf Hf Hf Hf O Hf Hf O O O O O O O Hf O Hf O O O O O O Hf O Hf Hf O O Hf O Hf O O O O O Hf Hf Hf O O Hf O O O Hf O O O Hf Hf O O Hf O O O O Hf Hf O O O Ba O Ba O O Ba Tb O Ba O Tb O O Ba Ba O", "tags": "10011100110111100111001010010100011010000001010000110001011001111111010121122121211112211111222221211221122211222122111111112222111221221211222211111111111111111", "positions_angstrom": [[8.438, 2.941, 12.175], [4.109, 6.675, 7.566], [1.584, 4.051, 8.09], [9.686, 10.157, 11.711], [6.955, 6.96, 13.915], [9.743, 3.514, 11.291], [2.352, 7.379, 5.813], [8.678, 5.124, 7.707], [3.617, 2.096, 10.137], [9.023, 3.852, 9.825], [1.629, 8.667, 6.534], [7.089, 7.279, 12.394], [0.24, 8.144, 13.131], [1.081, 9.368, 9.417], [6.582, 0.929, 11.88], [1.655, 8.47, 8.16], [7.398, 9.168, 8.623], [0.339, 4.394, 16.232], [9.745, 0.778, 10.514], [0.086, 2.069, 11.022], [3.836, 0.393, 6.392], [2.869, 3.189, 7.622], [3.116, 3.68, 14.897], [0.127, 3.354, 7.926], [1.839, 8.204, 13.642], [7.943, 5.652, 6.343], [7.91, 9.407, 5.523], [0.508, 8.298, 10.505], [6.96, 10.434, 7.703], [2.536, 6.767, 13.218], [5.672, 6.67, 7.986], [6.789, 10.482, 6.082], [5.194, 10.15, 5.841], [2.423, 10.152, 9.911], [6.11, 8.659, 12.035], [5.534, 3.272, 6.748], [9.957, 8.519, 11.798], [0.074, 8.82, 6.046], [6.182, 8.06, 8.682], [6.534, 6.389, 6.655], [7.602, 4.289, 5.47], [2.514, 9.981, 6.14], [3.943, 3.288, 6.392], [4.912, 10.23, 10.302], [9.007, 8.393, 6.249], [6.291, 10.007, 11.147], [3.984, 0.674, 7.997], [2.973, 6.073, 6.56], [8.116, 2.613, 7.373], [3.692, 1.853, 5.638], [10.438, 0.018, 9.221], [1.92, 4.172, 9.68], [9.042, 3.619, 8.221], [3.614, 4.779, 5.738], [7.008, 1.477, 5.437], [4.201, 4.696, 10.78], [8.846, 6.849, 5.696], [0.017, 4.668, 11.979], [6.373, 6.078, 11.432], [8.65, 8.45, 7.847], [5.913, 5.393, 8.954], [3.719, 0.602, 9.59], [8.3, 1.413, 10.086], [7.381, 2.207, 11.211], [3.009, 3.514, 10.73], [5.797, 4.863, 10.498], [8.564, 7.679, 11.754], [6.389, 3.352, 10.622], [7.038, 2.917, 6.207], [7.515, 9.597, 10.14], [1.665, 5.462, 7.312], [2.48, 3.257, 12.176], [0.218, 4.589, 24.714], [6.04, 2.924, 19.015], [2.307, 2.749, 20.654], [7.858, 6.33, 22.705], [5.138, -0.665, 22.9], [3.941, -0.67, 18.977], [7.903, 1.078, 24.66], [3.767, 8.066, 21.06], [0.213, 1.089, 24.719], [10.193, 8.059, 19.377], [2.704, -0.649, 20.62], [5.005, 4.627, 19.259], [1.644, 7.28, 16.943], [0.211, 8.092, 24.721], [6.611, 2.83, 24.287], [2.419, 6.324, 20.565], [6.4, 4.761, 20.782], [1.222, 3.65, 17.392], [6.008, 8.612, 17.26], [3.68, 4.539, 21.021], [7.858, 2.827, 22.702], [7.903, 8.075, 24.666], [5.138, 2.835, 22.897], [1.36, 6.34, 24.292], [-0.112, -0.663, 22.903], [7.86, -0.643, 20.604], [2.608, 6.346, 22.705], [6.524, 0.624, 19.964], [6.27, 6.198, 18.649], [7.858, -0.674, 22.707], [5.138, 6.338, 22.899], [8.974, 0.98, 21.117], [3.17, 2.878, 16.77], [-0.114, 6.339, 22.905], [4.022, 1.085, 23.186], [6.609, 6.33, 24.29], [4.666, 1.485, 17.079], [4.457, 4.428, 17.232], [1.358, -0.66, 24.295], [7.908, 4.574, 24.66], [9.274, 1.084, 23.189], [3.868, 1.151, 21.031], [5.462, 1.083, 24.714], [2.654, 8.091, 24.665], [0.292, 8.604, 17.467], [9.29, 2.961, 18.899], [4.887, 1.291, 19.065], [7.532, 6.351, 20.558], [10.108, 4.699, 19.108], [6.522, 8.19, 20.308], [1.08, 6.43, 18.783], [5.066, 7.943, 18.855], [2.609, 2.838, 22.701], [2.659, 4.59, 24.655], [2.656, 1.093, 24.663], [9.276, 4.584, 23.188], [9.044, 4.763, 20.919], [2.118, 1.201, 16.155], [8.948, -0.928, 18.945], [9.272, 8.086, 23.192], [6.607, -0.67, 24.292], [8.945, 6.488, 19.03], [5.465, 4.583, 24.711], [4.026, 4.586, 23.183], [3.383, 2.811, 18.976], [-0.112, 2.834, 22.903], [1.213, 4.42, 20.374], [9.044, 8.05, 21.107], [1.363, 2.837, 24.29], [4.021, 8.087, 23.19], [5.461, 8.083, 24.718], [2.609, -0.656, 22.708], [1.472, 0.961, 20.113], [1.504, 1.309, 13.886], [1.81, 8.494, 15.195], [3.609, 7.697, 11.139], [2.618, 9.338, 12.792], [3.764, 6.331, 19.2], [4.706, 5.843, 15.415], [7.73, 2.772, 20.443], [9.577, 5.025, 16.983], [0.019, 0.964, 17.948], [0.172, 3.528, 14.873], [1.587, 4.734, 13.622], [3.527, 7.633, 17.076], [1.229, 5.731, 15.689], [8.026, 7.289, 16.726], [4.161, -0.638, 15.97], [1.336, 8.336, 20.475]]}, "notes_on_the_results": {"known_limit": "Where our DFT code holds a lanthanide's 4f shell in the core, it uses pslibrary's PAW files with an added f projector. That projector was set by agreement with VASP, so a repeat in VASP isn't wholly independent. "}, "run_times": ["melt and quench of 2 cells with the learned potential PET-MAD, 64 runs (161 atoms): 2,252 to 5,806 s each on 4 vCPUs (AMD EPYC, Intel Xeon).", "r²SCAN relaxation in our DFT code, 127 runs (161 atoms): 147 to 1,047 s each on 16 vCPUs (AMD EPYC, Intel Xeon).", "HSE06 single point in our DFT code, 4 runs (161 atoms): 501 to 868 s each on 16 vCPUs (AMD EPYC, Intel Xeon)."]}